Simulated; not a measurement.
{"formula": "Ti8C5", "space_group": "R-3m", "property": "core-level shift in X-ray photoemission", "of": {"line": "C 1s", "reference": "graphite, in space group 194"}, "method": {"name": "r²SCAN without spin–orbit coupling, with a core electron lifted to the Fermi level on one atom in a supercell of 52 atoms, and the valence electrons relaxed (ΔSCF). Our own script subtracts the reference crystal's result", "program": "VASP 6.6.1", "known_error": "In our tests on 43 lines of metals it missed the measured shifts by 0.3 eV on average, and Pd's and Pt's in intermetallics were about 0.6 too high."}, "notes": ["The sites of C are numbered as the structure lists them, and a value without a site is the mean over its atoms.", "A positive shift is a higher binding energy than the reference's. The initial-state part is from the level's depth in the ground state, and the screening part is positive where the hole is screened less well than in the reference. Satellites, vibrations and surfaces are left out.", "The level's depth is from the crystal's own cell, and the screening part from two runs of the supercell with the same settings, with the hole and without. There the hole's atom is a species of its own, and the others may have softer PAW files.", "The reference was calculated at its measured structure."], "caution": "The crystal's structure or ground state is in some doubt; see the notes after the results.", "values": {"binding_energy_from_the_fermi_level_eV": 281.59, "binding_energy_shift_eV": -2.81, "initial_state_part_eV": -1.59, "screening_part_eV": -1.22, "binding_energy_from_the_fermi_level_by_site_eV": {"C1": 281.52, "C2": 281.55, "C3": 281.63}, "binding_energy_shift_by_site_eV": {"C1": -2.88, "C2": -2.85, "C3": -2.77}, "initial_state_part_by_site_eV": {"C1": -1.58, "C2": -1.53, "C3": -1.61}, "screening_part_by_site_eV": {"C1": -1.3, "C2": -1.31, "C3": -1.16}, "counted_from": "the Fermi level", "reference_counted_from": "the Fermi level"}, "structure": {"cell": {"a": 6.121, "c": 14.852}, "sites": [["Ti", "6c", 0, 0, 0.2442], ["Ti", "18h", 0.162, 0.838, 0.0877], ["C", "3a", 0, 0, 0], ["C", "3b", 0, 0, 0.5], ["C", "9d", 0.5, 0, 0.5]], "relaxed_in": "r²SCAN", "starting_structure": "a calculated one from the Materials Project"}, "ground_state": {"method": "r²SCAN", "program": "our DFT code", "energy_above_hull_meV_per_atom": 21, "magnetic_order": "none"}, "notes_on_the_results": {"notes": ["The remaining notes are on the crystal's structure and ground state.", "Learned potentials relaxed some other structures of this formula and put them higher, and DFT didn't calculate them, so one may still be lower."]}, "run_times": {"this_property": ["VASP, r²SCAN ground state with its core levels, 2 runs: 23 s (4 atoms, 7,290 k-points) and 2.2 min (13 atoms, 8×8×8 k-mesh) on 16 vCPUs.", "VASP, r²SCAN ΔSCF core-level binding energy from a ground state and a core-hole run, 4 runs: from 6.3 min (96 atoms, 48 k-points) to 12 min (52 atoms, 54 k-points) on 16 vCPUs, summing to 37 min.", "Together these used 11 vCPU-hours.", "Its runs, timed or not, include those on its reference."]}}